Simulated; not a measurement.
{"formula": "Ti5Ge3", "space_group": "P6_3/mcm", "property": "relaxed structure and ground state", "method": {"name": "LAK", "program": "VASP 6.6.1", "in_general": "The crystal is relaxed with density functional theory in VASP, a plane-wave PAW code, using LAK, a meta-GGA functional, with spin. DFT starts from a learned potential's guess (PET-MAD or PET-OMat) where that lies near the starting structure, and from the starting structure too where the guess goes far. A few collinear magnetic orders are tried wherever a moment survives, and the relaxation keeps the starting symmetry unless such an order lowers it. All this is at 0 K, for perfectly ordered crystals, without zero-point energy, spin–orbit coupling, a Hubbard U or long-range dispersion forces. VASP gives the energies, forces and stresses, and our own optimiser moves the atoms and the cell, with the stress corrected for the finite cutoff."}, "structure": {"cell": {"a": 7.609, "c": 5.245}, "sites": [["Ti", "4d", "1/3", "2/3", 0], ["Ti", "6g", 0.2499, 0, 0.25], ["Ge", "6g", 0.609, 0, 0.25]], "relaxed_in": "LAK", "starting_structure": "a measured one from the Crystallography Open Database", "before_relaxation": {"space_group": "P6_3/mcm", "cell": {"a": 7.537, "c": 5.223}, "sites": [["Ti", "4d", "1/3", "2/3", 0], ["Ti", "6g", 0.23, 0, 0.25], ["Ge", "6g", 0.6, 0, 0.25]]}}, "values": {"volume_Å3_per_atom": 16.44, "density_g_per_cm3": 5.77, "formation_energy_eV_per_atom": -0.668, "band_gap_eV": 0.0, "magnetic_order": "none"}, "measured": ["Measured at an unlisted temperature: a = 7.537 Å and c = 5.223 Å (Journal of Metals 3, 772, 1951; COD 1539020). The relaxed volume is 2.4% larger. In the measured cell, the relaxed fractional coordinates put every atom within 0.15 Å of its measured place."], "notes_on_the_results": {"notes": ["Relaxed Ti₅Ge₃: space group P6_3/mcm, 16 atoms in the primitive cell, 16.44 Å³ per atom, 5.77 g/cm³", "Neighbours: Ti1 has 8 Ti (2 at 2.62 and 6 at 3.19 Å) and 6 Ge at 2.69 Å. Ti2 has 5 Ge (2 at 2.61, 1 at 2.73 and 2 at 2.83 Å) and 10 Ti (4 at 3.19, 4 at 3.24 and 2 at 3.29 Å). Ge has 9 Ti at 2.61 to 2.83 Å and 2 Ge at 3.10 Å.", "Formation energy: −0.668 eV per atom, from ω-Ti (space group P6/mmm, ferrimagnetic in LAK, unlike the real metal; LAK puts this form 16 meV per atom lower than hcp Ti) and Ge (space group Fd-3m).", "Magnetism: no moments.", "This is the lowest state found from two collinear starts. On the structure relaxed from parallel spins, rougher runs with fewer k-points give the states these energies in meV per magnetic atom: parallel, −4.7; no moments, 0. With each relaxed and with the full k-points, none of them keeps its moments. The atoms that count as magnetic here are 2/5 of the Ti.", "Band gap (LAK): none, so it is a metal. The density of states at the Fermi level, averaged over about 0.1 eV, is 0.54 per eV per atom."]}, "run_times": {"this_calculation": ["VASP, LAK single point, 3 runs (16 atoms, light settings): from 8.9 min (150 k-points) to 18 min (150 k-points, spin-polarised) on 4 vCPUs (AMD EPYC), summing to 40 min.", "VASP, LAK single point, 3 runs (16 atoms, 216 k-points): from 8.2 min to 71 min (spin-polarised) on 16 vCPUs (AMD EPYC), summing to 96 min.", "The learned potential PET-OMat, finite-difference Hessian to precondition DFT's relaxation, 2 runs (16 atoms): 12 to 18 s each on 4 vCPUs (AMD EPYC).", "VASP, LAK relaxation, 2 runs (16 atoms, 4 steps): 11 min (96 k-points) and 21 min (216 k-points) on 16 vCPUs (AMD EPYC).", "VASP, LAK single point with band energies (16 atoms, 200 k-points, bands at 68 k-points): 14 min on 16 vCPUs (AMD EPYC).", "Together these used 41 vCPU-hours."]}}